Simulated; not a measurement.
{"formula": "HfGa3", "space_group": "I4/mmm", "property": "relaxed structure and formation energy", "method": {"name": "r²SCAN", "program": "dft", "known_error": "On alloys and other crystals with few anions or none in our tests, it missed measured formation enthalpies by 0.05 eV per atom and volumes by 1.5% on average."}, "notes": ["A learned potential took the relaxation's first steps, and DFT finished it. No distortion of lower symmetry was looked for, except any that an order of spins or orbitals brings, so the crystal may be unstable against one.", "The values with spin–orbit coupling rest on a further run, with no atom moved. All the others leave it out.", "The hull is built from a list of measured and predicted phases of these elements, in the same method. Most of those were relaxed by a learned potential and then loosely by DFT, which in a few left the potential's cell as it was.", "In our tests the cohesive energies of 22 transition metals missed by 0.4 eV per atom on average, and a compound carries its elements' errors in proportion.", "The states at the Fermi level are averaged over about 0.1 eV.", "A label such as Ga1 counts that element's sites, in the structure's order.", "The formation energy is relative to hcp Hf and α-Ga.", "The relaxed crystal is itself among the listed phases, one from the Materials Project."], "values": {"formation_energy_eV_per_atom": -0.413, "energy_above_hull_meV_per_atom": 0, "cohesive_energy_eV_per_atom": 4.13, "band_gap_eV": 0.0, "states_at_fermi_level_per_eV_per_atom": 0.24, "unenhanced_sommerfeld_coefficient_mJ_per_K2_per_mol_of_atoms": 0.56, "density_g_per_cm3": 9.59, "volume_Å3_per_atom": 16.79, "magnetic_order": "none", "formation_energy_with_spin_orbit_eV_per_atom": -0.412, "band_gap_with_spin_orbit_eV": 0.0, "states_at_fermi_level_with_spin_orbit_per_eV_per_atom": 0.24, "dimensions_of_bonding": 3, "is_polar": false, "nearest_neighbours_Å": {"Ga–Ga": 2.73, "Hf–Ga": 2.73}, "neighbours": {"Hf": "12 Ga (4 at 2.73 and 8 at 2.97 Å) [cuboctahedron]", "Ga1": "4 Hf at 2.73 Å and 8 Ga at 2.97 Å [cuboctahedron]", "Ga2": "8 Ga (4 at 2.73 and 4 at 2.97 Å) and 4 Hf at 2.97 Å [cuboctahedron]"}, "shortest_distances_of_other_pairs_Å": {"Hf–Hf": 3.86}, "lowest_mixture_of_other_formulas": [{"formula": "HfGa2", "space_group": "I4_1/amd", "share_of_atoms": 0.75, "formation_energy_eV_per_atom": -0.501, "structure_is_from": "the Materials Project"}, {"formula": "Ga", "share_of_atoms": 0.25}], "energy_above_that_mixture_meV_per_atom": -37}, "measured": ["Measured at an unlisted temperature: a = 3.881 Å and c = 9.032 Å (Zeitschrift für Metallkunde 53, 474, 1962; COD 1522705). The relaxed volume is 1.3% smaller.", "The measured enthalpy of formation is −0.439 ± 0.028 eV per atom, by direct synthesis calorimetry, taken here to be of the form with space group I4/mmm (Meschel and Kleppa, Journal of Alloys and Compounds, 2000).", "A measured enthalpy of formation is usually for about 298 K, and from the elements in their standard states. It includes zero-point motion and the heat that the compound and its elements take up from 0 K, which a calculated formation energy leaves out.", "Measured: formation enthalpy -169.6 kJ/mol (298 K, direct synthesis calorimetry).", "Measured: formation enthalpy -169 kJ/mol (give or take 0.028, by direct synthesis calorimetry).", "Measured: volume 17.01 Å³/atom (diffraction)."], "structure": {"cell": {"a": 3.858, "c": 9.023}, "sites": [["Hf", "2a", 0, 0, 0], ["Ga", "2b", 0, 0, 0.5], ["Ga", "4d", 0, 0.5, 0.25]], "relaxed_in": "r²SCAN", "before_relaxation": {"source": "a measured one from the Crystallography Open Database", "space_group": "I4/mmm", "cell": {"a": 3.881, "c": 9.032}, "sites": [["Hf", "2a", 0, 0, 0], ["Ga", "2b", 0, 0, 0.5], ["Ga", "4d", 0, 0.5, 0.25]]}}, "notes_on_the_results": {"notes": ["Another structure of this formula, in space group I4/mmm too, lies 3 meV per atom above the crystal, which counts as a tie, and has nearly the same volume.", "No moments survive from a start with parallel spins."]}, "run_times": {"relaxation_and_ground_state": ["r²SCAN single point, 3 runs (4 atoms): from 4 s (512 k-points, light settings) to 11 s (147 k-points, spin-polarised) on 4 vCPUs (Intel Xeon), summing to 24 s.", "r²SCAN relaxation (4 atoms, 600 k-points, 5 steps): 18 s on 4 vCPUs (AMD EPYC).", "r²SCAN relaxation (4 atoms, 3,200 k-points, 5 steps): 33 s on 16 vCPUs (Intel Xeon).", "r²SCAN single point with band energies (4 atoms, 600 k-points, bands at 278 k-points): 8 s on 4 vCPUs (AMD EPYC).", "r²SCAN single point with density of states (4 atoms, 2,025 k-points): 12 s on 4 vCPUs (AMD EPYC).", "r²SCAN+SOC single point with density of states (4 atoms, 2,025 k-points): 40 s on 16 vCPUs (Intel Xeon).", "Together these used 24 vCPU-minutes."]}}